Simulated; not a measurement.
{"formula": "RbTlPuF6", "space_group": "P-31c", "property": "band gap", "method": {"name": "HSE06, without phonons or spin–orbit coupling", "program": "dft", "known_error": "We have no test on such magnets, and in our tests on four magnetic dioxides of actinides HSE06 missed the measured gap by 0.3 eV on average."}, "notes": ["The least direct gap is taken within one spin.", "Spin–orbit coupling, which is left out, splits a partly filled f shell, and may change this gap markedly.", "The remaining notes are on the crystal's structure and ground state.", "A partly filled 5f shell has several states in r²SCAN, and a calculation can end in one that is up to 0.1 eV per atom above the lowest, with another gap and another ranking of the magnetic orders.", "r²SCAN puts the filled 5f levels of plutonium too high and the empty ones too low, so the real gap may be much wider than r²SCAN's, as it was by 1.5 to 2 eV in our tests of three dioxides.", "r²SCAN can choose the wrong magnetic order, or give one to a crystal that really has none."], "caution": "The crystal's structure or ground state is in some doubt; see the notes after the results.", "values": {"band_gap_eV": 3.87, "gap_type": "indirect, but nearly direct", "valence_top_at": "Γ", "conduction_bottom_at": "M", "least_direct_gap_eV": 3.9, "least_direct_gap_at": "Γ", "band_gap_with_spin_orbit_eV": null}, "structure": {"cell": {"a": 6.941, "c": 8.96}, "sites": [["Rb", "2c", "1/3", "2/3", 0.25], ["Tl", "2b", 0, 0, 0], ["Pu", "2d", "2/3", "1/3", 0.25], ["F", "12i", 0.0718, 0.3995, 0.6226]], "relaxed_in": "r²SCAN", "starting_structure": "a calculated one from the Alexandria database"}, "ground_state": {"method": "r²SCAN", "program": "dft", "energy_above_hull_meV_per_atom": 73, "band_gap_eV": 1.44, "band_gap_with_spin_orbit_eV": 1.23, "magnetic_order": "ferromagnetic", "kind_of_order_is_decided_in_this_method": false}, "notes_on_the_results": {"notes": ["Both edges belong to the majority spin.", "HSE06 with spin–orbit coupling isn't set up here for magnets. The change that the coupling makes in r²SCAN would leave a gap of 3.65 eV, but what it does to this partly filled shell there needn't hold in HSE06.", "The remaining notes are on the crystal's structure and ground state.", "The ground state's moments on plutonium are the spins alone, without the orbital moments that spin–orbit coupling brings. The real moments on plutonium, and their order, may be quite different, or they may vanish.", "The magnetic order is undecided, since the lowest states are too close to rank with confidence.", "A distortion to a lower symmetry strains the crystal by up to 1.5% and shifts atoms by up to 0.04 Å, which is averaged out in the structure that is given."]}, "run_times": {"this_property": ["HSE06 single point with band energies, 2 runs (18 atoms, 3×3×3 k-mesh, bands at 8 k-points, spin-polarised): 6.2 to 13 min each on 16 vCPUs.", "PBEsol+U single point, 2 runs (18 atoms, 8 k-points, spin-polarised): 15 to 25 s each on 4 vCPUs (Intel Xeon).", "PBEsol+U search for the lowest filling of the orbitals (18 atoms, 8 k-points, spin-polarised, light settings): 60 s on 4 vCPUs (Intel Xeon).", "Together these used 5.3 vCPU-hours."]}}